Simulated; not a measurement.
{"formula": "Cu2Ge", "space_group": "P-62m", "property": "plasma frequency and Fermi velocity", "method": {"name": "r²SCAN", "program": "The DFT code and BoltzTraP2 26.3.1", "known_error": "In our tests on 28 metals, its plasma frequencies missed the measured ones by 13% in the median and were mostly too high, most of all in the magnets Fe and FeSn, at 1.7 and 2.6 times the measured."}, "notes": ["BoltzTraP2 interpolated the bands from 6251 irreducible k-points. The sums over the Fermi surface are at 300 K, without spin–orbit coupling. The plasma frequency is Drude's, unscreened. All electrons are taken to have one mean free path λ, which isn't calculated. Correlations that make electrons heavier are left out."], "caution": "The crystal's structure or ground state is in some doubt; see the notes after the results.", "structure": {"cell": {"a": 7.015, "c": 2.775}, "sites": [["Cu", "3f", 0.3649, 0, 0], ["Cu", "3g", 0.6978, 0, 0.5], ["Ge", "1a", 0, 0, 0], ["Ge", "2d", "1/3", "2/3", 0.5]], "relaxed_in": "r²SCAN", "starting_structure": "a calculated one from the Alexandria database"}, "values": {"plasma_frequency_eV": 5.9, "rms_fermi_velocity_1e5_m_per_s": 8.03, "resistivity_times_mean_free_path_1e-16_ohm_m2": 12.1, "lowest_plasma_frequency_eV": 5.62, "highest_plasma_frequency_eV": 6.44, "resistivity_times_mean_free_path_along_best_axis_1e-16_ohm_m2": 10.3, "resistivity_times_mean_free_path_along_worst_axis_1e-16_ohm_m2": 13.3}, "ground_state": {"method": "r²SCAN", "program": "dft", "energy_above_hull_meV_per_atom": 120, "magnetic_order": "none"}, "notes_on_the_results": {"notes": ["The plasma frequency is 5.62 eV in the ab plane and 6.44 along c, with a root mean square of 5.90. On their own k-mesh, these sums have 0.27 states per eV and atom at the Fermi level.", "The resistivity times λ is 13.3 × 10⁻¹⁶ Ω m² in the ab plane and 10.3 along c, with a harmonic mean of 12.1.", "The remaining notes are on the crystal's structure and ground state.", "Another structure of this formula, one from Alexandria in space group P4/nmm, lies 39 meV per atom below the crystal."]}, "run_times": {"this_property": ["r²SCAN single point with band energies (9 atoms, 504 k-points, bands at 72 k-points): 27 s on 4 vCPUs (AMD EPYC).", "r²SCAN single point with band energies, 17 runs (9 atoms, 504 k-points): from 12 s (bands at 182 k-points) to 85 s (bands at 1,042 k-points) on 16 vCPUs, summing to 8.8 min.", "BoltzTraP2, band interpolation and Boltzmann transport, 5 runs (9 atoms, 6 bands): from 10 s (182 irreducible k-points) to 57 s (2,310 irreducible k-points) on 4 vCPUs (AMD EPYC), summing to 1.8 min.", "BoltzTraP2, band interpolation and Boltzmann transport (9 atoms, 6 bands, 6,251 irreducible k-points): 4.5 min on 32 vCPUs (AMD EPYC).", "Together these used 4.9 vCPU-hours."]}}